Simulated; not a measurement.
{"formula": "K2La2PaS6", "space_group": "C2/m", "property": "magnetic ground state among collinear orders", "method": {"name": "r²SCAN+rVV10", "program": "dft", "known_error": "On compounds of Ce, Yb and the actinides in our tests, it told rightly whether a magnet has a net moment or is an antiferromagnet in 29 of 41, and gave moments to 30 of 43 that have no magnetic order. Its competing phases and elements may have used any of our builds. Put on one zero, their energies agreed within 0.13 meV per atom in nine of ten, but about one magnetic run in fifty ended in another state."}, "notes": ["The moments are spins alone, and a site's is that within a sphere whose radius is about 0.4 of its atom's shortest bond.", "The values with spin–orbit coupling rest on a further run, with no atom moved and the spins started along c. All the others leave it out.", "Few compounds of Pa have been made, so a missing competing phase is likelier than usual.", "A partly filled 5f shell has several states in r²SCAN, and a calculation can end in one that is up to 0.1 eV per atom above the lowest, with another gap and another ranking of the magnetic orders.", "The moments on protactinium are the spins alone, without the orbital moment, which opposes the spin and is usually as large or larger. The real moments on protactinium, and their order, may be quite different, or they may vanish.", "r²SCAN puts the filled 5f levels of protactinium too high and the empty ones too low, so the real gap may be much wider than r²SCAN's.", "With spin–orbit coupling a gap in r²SCAN+rVV10 is usually too narrow, so it needn't be nearer the real one than the gap without."], "caution": "Some of these results are doubtful; see the notes after them.", "structure": {"cell": {"a": 7.325, "b": 12.548, "c": 7.701, "beta": 108.51}, "sites": [["K", "4g", 0, 0.1698, 0], ["La", "4h", 0, 0.3349, 0.5], ["Pa", "2c", 0, 0, 0.5], ["S", "4i", 0.2446, 0, 0.2961], ["S", "8j", 0.2257, 0.1611, 0.7029]], "relaxed_in": "r²SCAN+rVV10", "starting_structure": "a calculated one from the Alexandria database"}, "values": {"magnetic_order": "ferromagnetic", "kind_of_order_is_decided_in_this_method": false, "net_moment_μB_per_formula_unit": 1.0, "magnetisation_T": 0.035, "site_moments_μB": {"Pa": 0.89}, "with_spin_orbit": {"sizes_of_spin_moments_μB": {"Pa": 0.81}, "net_spin_moment_μB_per_formula_unit": 0.93}, "without_it_on_the_same_k_points": {"sizes_of_spin_moments_μB": {"Pa": 0.89}, "net_spin_moment_μB_per_formula_unit": 1.0}, "list_of_orders": [{"order": "parallel spins", "energy_meV_per_magnetic_atom": 0}, {"order": "spins opposed in none of the Pa–Pa pairs at 7.26 Å and all at 7.70 Å", "energy_meV_per_magnetic_atom": 0.0}, {"order": "spins opposed in half of the Pa–Pa pairs at 7.26 Å and none at 7.70 Å", "energy_meV_per_magnetic_atom": 2.0}, {"order": "spins opposed in half of the Pa–Pa pairs at 7.26 Å and all at 7.70 Å", "energy_meV_per_magnetic_atom": 2.0}, {"order": "spins opposed in all of the Pa–Pa pairs at 7.26 Å and none at 7.70 Å", "energy_meV_per_magnetic_atom": 2.2}]}, "ground_state": {"method": "r²SCAN+rVV10", "program": "dft", "energy_above_hull_meV_per_atom": 57}, "notes_on_the_results": {"notes": ["By their coarse meshes of k-points, the list's energies can be several meV off.", "The magnetic order is undecided, since the lowest states are too close to rank with confidence. One of them has opposed spins and no net moment, and the values are for another.", "This is the lowest state found from seven collinear starts. The list's distances and energies, per Pa, are from rougher runs with fewer k-points, on the structure relaxed from parallel spins. With the full k-points, and relaxed only where that promised a gain, the best other state lies within 0.1 meV per Pa of it. The list leaves out further states, from +2.3 up."]}}